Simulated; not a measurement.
{"formula": "BaCaFe4O8", "space_group": "P-31m", "property": "electric field gradients and quadrupole couplings", "method": {"name": "r²SCAN+U (U = 2.5 eV on Fe)", "program": "dft", "known_error": "In our tests on 74 crystals, none a known magnet or with a U, 83 quadrupole couplings lay typically 10% from the measured ones, but small ones can be far off, and in four salts with nearly degenerate d orbitals Fe's Mössbauer splittings were mostly 1.6 to 3 times too large."}, "notes": ["The gradients are for atoms at rest. Vzz is the tensor's principal value of largest size. A coupling is the size of eQVzz/h, for the isotope's tabulated quadrupole moment Q (Stone, IAEA, INDC(NDS)-0833, 2021). A site's number counts its element's sites in the structure's order.", "The gradients are those of the magnetic state, whose order, uneven filling of the orbitals or slight distortion can give a site a gradient or an asymmetry that the structure's symmetry forbids. Where it makes a site's atoms differ, the largest is given. An NQR line leaves out the hyperfine field of that order, which would split it.", "The remaining notes are on the crystal's structure and ground state.", "In our tests on oxides, the gap in r²SCAN with a U missed measured ones by 0.5 eV on average, and was about as often too wide as too narrow.", "r²SCAN+U can choose the wrong magnetic order, or give one to a crystal that really has none."], "structure": {"cell": {"a": 5.421, "c": 7.695}, "sites": [["Ba", "1a", 0, 0, 0], ["Ca", "1b", 0, 0, 0.5], ["Fe", "4h", "1/3", "2/3", 0.2403], ["O", "2c", "1/3", "2/3", 0], ["O", "6k", 0.3319, 0, 0.3031]], "relaxed_in": "r²SCAN+U (U = 2.5 eV on Fe)", "starting_structure": "a measured one from the Crystallography Open Database"}, "values": {"sites": {"Ba": {"Vzz_1e21_V_per_m2": -5.32, "asymmetry": 0.0, "isotope": "137Ba", "quadrupole_coupling_size_MHz": 30.4, "highest_NQR_line_MHz": 15.2}, "Ca": {"Vzz_1e21_V_per_m2": -2.23, "asymmetry": 0.0, "isotope": "43Ca", "quadrupole_coupling_size_MHz": 2.2, "highest_NQR_line_MHz": 0.471}, "Fe": {"Vzz_1e21_V_per_m2": 1.45, "asymmetry": 0.0}, "O1": {"Vzz_1e21_V_per_m2": 5.16, "asymmetry": 0.0, "Vzz_axis": "along c (towards a neighbouring Fe)", "isotope": "17O", "quadrupole_coupling_size_MHz": 3.19, "highest_NQR_line_MHz": 0.958}, "O2": {"Vzz_1e21_V_per_m2": 3.43, "asymmetry": 0.74, "Vzz_axis": "at right angles to c", "isotope": "17O", "quadrupole_coupling_size_MHz": 2.12, "highest_NQR_line_MHz": 0.586}}}, "ground_state": {"method": "r²SCAN+U", "program": "dft", "energy_above_hull_meV_per_atom": 0, "magnetic_order": "antiferromagnetic"}, "notes_on_the_results": {"notes": ["By Löwdin's projections, O1's p orbital along the axis of Vzz holds 1.63 electrons, and the two across it 1.74 each on average; O2's p orbital along the axis of Vzz holds 1.67 electrons, and the two across it 1.74 each on average. These counts move charge from anions to cations, so they compare only between sites with like neighbours, and to about 0.03 electron. So small an imbalance says little about the gradient."]}, "run_times": {"this_property": ["r²SCAN+U single point with electric field gradients (14 atoms, 245 k-points, spin-polarised): 7 s on 16 vCPUs (AMD EPYC).", "r²SCAN+U single point (14 atoms, 245 k-points, spin-polarised): 9 s on 16 vCPUs (AMD EPYC).", "Together these used 4.3 vCPU-minutes."]}}